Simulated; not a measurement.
{"formula": "KMgF3", "space_group": "Pm-3m", "property": "the elastic constants, and the bulk, shear and Young's moduli", "method": {"name": "small strains, starting from the crystal as relaxed in vdW-DF2", "program": "VASP 6.6.1", "run_in": "vdW-DF2", "as_run": ["VASP strained the relaxed crystal, in vdW-DF2."], "in_general": "The cell is strained slightly along each independent direction, its atoms are relaxed, and the elastic constants are read from the stresses, in the ground state's own method and magnetic order. The moduli are Hill's means for a dense polycrystal at 0 K. They say how a perfect crystal gives at first, and nothing of when it yields or breaks. Our DFT code, VASP or ABINIT gives the forces and stresses, and our own scripts fit the constants to them. Outside our DFT code they also relax the atoms, and they correct VASP's stress for its cutoff."}, "notes": ["VASP strained the relaxed crystal, in vdW-DF2."], "structure": {"cell": {"a": 4.059}, "sites": [["K", "1a", 0, 0, 0], ["Mg", "1b", 0.5, 0.5, 0.5], ["F", "3c", 0, 0.5, 0.5]], "relaxed_in": "vdW-DF2", "starting_structure": "a measured one from the Crystallography Open Database"}, "values": {"bulk_modulus_in_GPa": 71, "shear_modulus_in_GPa": 45, "Young's_modulus_in_GPa": 112}, "notes_on_the_results": {"notes": ["Elastic constants in GPa (atoms relaxed under strains of about 1%): C₁₁ = 130, C₁₂ = 41.4, C₄₄ = 45.9.", "A polycrystal, by Hill's mean: bulk modulus 71.1 GPa, shear modulus 45.3 GPa, Young's modulus 112 GPa, Poisson's ratio 0.24."]}, "run_times": {"this_calculation": ["The learned potential PET-OMat, finite-difference Hessian to precondition DFT's relaxation, 2 runs (5 atoms): 1 s each on 4 vCPUs (Intel Xeon).", "VASP, vdW-DF2 relaxation in a fixed cell for the elastic constants, 2 runs (5 atoms, 256 k-points, 1 step): 35 s to 1.8 min each on 16 vCPUs (AMD EPYC).", "Together these used 38 vCPU-minutes."]}}